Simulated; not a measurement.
{"film": "amorphous In–Ga–Zn oxide (In:Ga:Zn = 2:1:1)", "defect": "none", "method": "Plane-wave PAW DFT in VASP 6.6.1, with the potentials In_d, Ga_d_GW, Zn, O and H, at 450 eV, in a periodic amorphous cell of about 72 metal atoms, made self-consistent at the one k-point (¼, ¼, ¼). Each run begins with a rough one in PBEsol, which in a charged cell gives a BRMIX warning, as it starts from neutral atoms. Every run is a single point at a structure that r²SCAN relaxed in our DFT code, in a cell that a learned potential had quenched. The O K edge is the absorption of X-rays by one O's 1s electron, in the dipole approximation, as the mean of three polarisations. The cell is made self-consistent, without spin, with a whole 1s electron or half of one taken from that O and from the cell, in the meta-GGA r²SCAN or LAK. With that density held, the empty levels are found at four special k-points. A line's energy is its level, plus the cost in total energy of the whole hole in the same functional, plus one constant for each method, which puts crystalline ZnO's highest peak at 537.6 eV, the median of seven published spectra, which span 1.1 eV. Lines are Gaussians, 1 eV wide at half height, and there are no vibrations or excitations of a second electron. Everything is for 528 to 548 eV. The edge is where the cross-section first reaches 0.25 Mb, the mean energy is weighted by it, and a peak is a maximum that stands out by 3% of the highest. An initial-state shift is the depth of r²SCAN's 1s level with no hole, less the mean in the perfect cell. The O were drawn at random. In, Ga and Zn count as bonded to O within 2.65, 2.35 and 2.5 Å, and to H within 2.45, 2.2 and 2.25, and H to O within 1.3.", "film's_making": "The film is modelled by 8 cubic, periodic and stoichiometric cells of 171 atoms, with no surface and no hydrogen of their own. A learned potential cooled each from a melt, at 10 K/ps from 1,900 to 700 K, at no pressure. r²SCAN relaxed the cells to zero pressure, though a cube keeps a shear stress of about 1 GPa, and aged them: it put a vacancy (neutral, and +2) or a proton at each O, or a hydride beside each metal atom, relaxed, undid that and relaxed again, and kept any form that was over 0.04 eV lower with no O–O or metal–metal bond. A wider search can still find lower ones. A sputtered or ALD film isn't made so, and its structure may differ.", "known_errors": "At three sites in r²SCAN with a whole hole, a 3×3×3 mesh in place of the four k-points changed the cross-section by 1% on average, and moved the edge and peaks by at most 0.1 eV, though a faint peak can come or go. No larger cell was tried, and no second code has repeated a spectrum.", "lab_check": "Six measured peaks of crystalline β-Ga₂O₃, In₂O₃ and Mg(OH)₂ were compared with our nearest ones. On the scale that we had fixed beforehand, from the highest peaks of ZnO and MgO, r²SCAN's with a whole hole were 1.0 eV off on average, or 30% of the peaks' spacing, which misses our bar of 15%. That matched different peaks of MgO, so after seeing the spectra we set the scale here on ZnO alone. On it the miss is 0.5 eV (15%) with a whole hole in either functional, which is no fresh test. Half a hole does as well on the oxides, but gives no separate first peak in the hydroxide. The heights weren't checked, and we found no measured spectrum of a film like these or of a defect.", "series": "O K edges: perfect cells of amorphous In–Ga–Zn oxide (In:Ga:Zn = 2:1:1)", "cell": {"name": "cell 1", "atoms": "In36 Ga18 Zn18 O99", "side_Å": 13.07, "film's_density_g/cm³": 6.1}, "atoms": [{"O": "atom 141", "neighbours_(and_how_many_O_each_metal_has)": "Zn at 1.99 Å (4 O), Ga at 2.03 Å (5 O), In at 2.13 Å (5 O), In at 2.15 Å (5 O)", "initial-state_shift_in_r²SCAN_eV": 0.39, "cross-section_in_Mb_at_every_0.5_eV_from_528_eV": {"r²SCAN, whole hole": "0.00 0.00 0.00 0.00 0.00 0.00 0.02 0.07 0.19 0.43 0.69 0.86 1.00 1.15 1.11 0.82 0.65 0.64 0.62 0.60 0.63 0.68 0.71 0.68 0.62 0.62 0.69 0.71 0.64 0.48 0.37 0.31 0.28 0.25 0.23 0.24 0.28 0.33 0.34 0.31 0.30"}, "peaks_in_eV_(and_Mb)": {"r²SCAN, whole hole": "534.7 (1.17), 539.0 (0.71), 541.4 (0.71), 546.8 (0.34)", "r²SCAN, half a hole": "534.6 (1.14), 539.1 (0.83), 541.4 (0.96), 546.5 (0.39)", "LAK, whole hole": "534.6 (1.16), 539.0 (0.68), 541.5 (0.70), 546.8 (0.33)"}, "edge_eV": {"r²SCAN, whole hole": 532.15, "r²SCAN, half a hole": 531.99, "LAK, whole hole": 532.08}, "mean_energy_eV": {"r²SCAN, whole hole": 538.49, "r²SCAN, half a hole": 538.75, "LAK, whole hole": 538.44}}, {"O": "atom 144", "neighbours_(and_how_many_O_each_metal_has)": "Zn at 1.97 Å (4 O), In at 2.13 Å (5 O), In at 2.19 Å (5 O), In at 2.22 Å (5 O)", "initial-state_shift_in_r²SCAN_eV": 0.51, "cross-section_in_Mb_at_every_0.5_eV_from_528_eV": {"r²SCAN, whole hole": "0.00 0.00 0.00 0.00 0.00 0.00 0.03 0.08 0.19 0.45 0.83 1.11 1.15 1.02 0.81 0.69 0.74 0.84 0.90 0.92 0.98 0.93 0.74 0.54 0.40 0.31 0.27 0.25 0.23 0.23 0.22 0.20 0.21 0.26 0.30 0.30 0.33 0.35 0.36 0.37 0.37"}, "peaks_in_eV_(and_Mb)": {"r²SCAN, whole hole": "533.8 (1.16), 538.1 (0.99)", "r²SCAN, half a hole": "534.0 (1.20), 538.3 (1.32)", "LAK, whole hole": "533.8 (1.14), 538.1 (0.93)"}, "edge_eV": {"r²SCAN, whole hole": 532.14, "r²SCAN, half a hole": 532.01, "LAK, whole hole": 532.11}, "mean_energy_eV": {"r²SCAN, whole hole": 538.07, "r²SCAN, half a hole": 538.26, "LAK, whole hole": 538.04}}, {"O": "atom 139", "neighbours_(and_how_many_O_each_metal_has)": "Zn at 1.94 Å (4 O), In at 2.07 Å (5 O), In at 2.19 Å (6 O), Ga at 2.32 Å (5 O)", "initial-state_shift_in_r²SCAN_eV": -0.28, "cross-section_in_Mb_at_every_0.5_eV_from_528_eV": {"r²SCAN, whole hole": "0.00 0.00 0.00 0.00 0.01 0.04 0.09 0.19 0.37 0.60 0.79 0.94 0.97 0.86 0.70 0.65 0.68 0.65 0.61 0.70 0.75 0.72 0.68 0.62 0.61 0.64 0.63 0.57 0.45 0.36 0.31 0.27 0.25 0.27 0.31 0.33 0.33 0.33 0.34 0.37 0.38"}, "peaks_in_eV_(and_Mb)": {"r²SCAN, whole hole": "533.8 (0.98), 536.1 (0.68), 537.9 (0.75), 540.6 (0.65)", "r²SCAN, half a hole": "534.0 (0.97), 538.0 (0.88), 540.4 (0.85)", "LAK, whole hole": "533.9 (0.93), 537.8 (0.72), 540.5 (0.62)"}, "edge_eV": {"r²SCAN, whole hole": 531.7, "r²SCAN, half a hole": 531.51, "LAK, whole hole": 531.67}, "mean_energy_eV": {"r²SCAN, whole hole": 538.4, "r²SCAN, half a hole": 538.57, "LAK, whole hole": 538.41}}, {"O": "atom 127", "neighbours_(and_how_many_O_each_metal_has)": "Ga at 1.91 Å (5 O), In at 2.06 Å (5 O), In at 2.09 Å (5 O)", "initial-state_shift_in_r²SCAN_eV": -0.04, "cross-section_in_Mb_at_every_0.5_eV_from_528_eV": {"r²SCAN, whole hole": "0.00 0.00 0.00 0.00 0.00 0.02 0.05 0.13 0.33 0.64 0.87 0.93 0.94 0.95 0.77 0.58 0.55 0.65 0.74 0.68 0.55 0.46 0.48 0.52 0.53 0.55 0.60 0.62 0.62 0.58 0.51 0.44 0.36 0.32 0.34 0.38 0.41 0.42 0.40 0.37 0.36"}, "peaks_in_eV_(and_Mb)": {"r²SCAN, whole hole": "534.3 (0.96), 537.0 (0.74), 541.9 (0.62), 546.4 (0.42)", "r²SCAN, half a hole": "534.6 (1.10), 536.8 (0.89), 542.0 (0.77), 546.1 (0.48)", "LAK, whole hole": "534.3 (0.93), 537.0 (0.69), 542.0 (0.60), 546.4 (0.41)"}, "edge_eV": {"r²SCAN, whole hole": 531.85, "r²SCAN, half a hole": 531.75, "LAK, whole hole": 531.81}, "mean_energy_eV": {"r²SCAN, whole hole": 538.76, "r²SCAN, half a hole": 538.94, "LAK, whole hole": 538.76}}, {"O": "atom 102", "neighbours_(and_how_many_O_each_metal_has)": "In at 2.07 Å (5 O), In at 2.11 Å (5 O), In at 2.18 Å (6 O)", "initial-state_shift_in_r²SCAN_eV": -0.36, "cross-section_in_Mb_at_every_0.5_eV_from_528_eV": {"r²SCAN, whole hole": "0.00 0.00 0.00 0.01 0.04 0.12 0.30 0.53 0.75 0.89 0.87 0.64 0.48 0.50 0.58 0.61 0.63 0.62 0.67 0.72 0.66 0.57 0.61 0.71 0.69 0.60 0.53 0.48 0.43 0.38 0.33 0.32 0.33 0.33 0.32 0.29 0.27 0.30 0.32 0.33 0.34"}, "peaks_in_eV_(and_Mb)": {"r²SCAN, whole hole": "532.7 (0.91), 537.5 (0.72), 539.6 (0.72)", "r²SCAN, half a hole": "532.7 (1.01), 537.3 (0.82), 539.5 (0.88)", "LAK, whole hole": "532.6 (0.86), 537.3 (0.69), 539.6 (0.70)"}, "edge_eV": {"r²SCAN, whole hole": 530.88, "r²SCAN, half a hole": 530.72, "LAK, whole hole": 530.79}, "mean_energy_eV": {"r²SCAN, whole hole": 538.15, "r²SCAN, half a hole": 538.25, "LAK, whole hole": 538.12}}, {"O": "atom 76", "neighbours_(and_how_many_O_each_metal_has)": "In at 2.01 Å (4 O), In at 2.09 Å (5 O), In at 2.12 Å (5 O)", "initial-state_shift_in_r²SCAN_eV": -0.12, "cross-section_in_Mb_at_every_0.5_eV_from_528_eV": {"r²SCAN, whole hole": "0.00 0.00 0.00 0.00 0.01 0.06 0.16 0.38 0.68 0.88 0.79 0.62 0.54 0.53 0.55 0.64 0.71 0.70 0.72 0.81 0.82 0.71 0.63 0.60 0.58 0.54 0.47 0.42 0.38 0.36 0.34 0.34 0.33 0.30 0.27 0.27 0.30 0.31 0.31 0.32 0.34"}, "peaks_in_eV_(and_Mb)": {"r²SCAN, whole hole": "532.5 (0.88), 537.8 (0.84)", "r²SCAN, half a hole": "532.6 (0.86), 535.8 (0.75), 537.9 (0.98)", "LAK, whole hole": "532.5 (0.84), 536.0 (0.72), 537.8 (0.80)"}, "edge_eV": {"r²SCAN, whole hole": 531.24, "r²SCAN, half a hole": 531.11, "LAK, whole hole": 531.16}, "mean_energy_eV": {"r²SCAN, whole hole": 538.21, "r²SCAN, half a hole": 538.38, "LAK, whole hole": 538.17}}, {"O": "atom 89", "neighbours_(and_how_many_O_each_metal_has)": "Ga at 1.94 Å (5 O), Zn at 2.00 Å (5 O), In at 2.10 Å (5 O)", "initial-state_shift_in_r²SCAN_eV": 0.24, "cross-section_in_Mb_at_every_0.5_eV_from_528_eV": {"r²SCAN, whole hole": "0.00 0.00 0.00 0.00 0.00 0.01 0.05 0.13 0.30 0.52 0.66 0.80 0.98 1.00 1.00 0.95 0.84 0.82 0.77 0.71 0.75 0.70 0.59 0.51 0.49 0.51 0.49 0.42 0.35 0.31 0.33 0.34 0.31 0.30 0.30 0.30 0.29 0.30 0.34 0.39 0.44"}, "peaks_in_eV_(and_Mb)": {"r²SCAN, whole hole": "534.3 (1.00), 538.0 (0.75), 543.2 (0.34)", "r²SCAN, half a hole": "535.2 (1.08), 537.8 (1.01), 540.5 (0.67)", "LAK, whole hole": "534.2 (1.02), 538.1 (0.71), 543.3 (0.34)"}, "edge_eV": {"r²SCAN, whole hole": 531.88, "r²SCAN, half a hole": 531.76, "LAK, whole hole": 531.85}, "mean_energy_eV": {"r²SCAN, whole hole": 538.31, "r²SCAN, half a hole": 538.53, "LAK, whole hole": 538.29}}, {"O": "atom 99", "neighbours_(and_how_many_O_each_metal_has)": "Ga at 1.91 Å (4 O), Ga at 1.94 Å (4 O), Zn at 2.16 Å (4 O), In at 2.31 Å (5 O)", "initial-state_shift_in_r²SCAN_eV": 0.4, "cross-section_in_Mb_at_every_0.5_eV_from_528_eV": {"r²SCAN, whole hole": "0.00 0.00 0.00 0.00 0.00 0.00 0.01 0.05 0.14 0.33 0.57 0.80 1.02 1.09 0.97 0.80 0.83 0.84 0.77 0.83 0.94 0.92 0.86 0.80 0.71 0.62 0.55 0.47 0.38 0.37 0.38 0.34 0.28 0.24 0.22 0.24 0.27 0.29 0.29 0.31 0.32"}, "peaks_in_eV_(and_Mb)": {"r²SCAN, whole hole": "534.4 (1.09), 536.2 (0.85), 538.1 (0.95)", "r²SCAN, half a hole": "534.5 (0.98), 539.0 (1.16)", "LAK, whole hole": "534.3 (0.99), 536.2 (0.85), 537.9 (0.90)"}, "edge_eV": {"r²SCAN, whole hole": 532.31, "r²SCAN, half a hole": 532.13, "LAK, whole hole": 532.21}, "mean_energy_eV": {"r²SCAN, whole hole": 538.42, "r²SCAN, half a hole": 538.8, "LAK, whole hole": 538.39}}], "mean_spectrum_of_those_atoms": {"cross-section_in_Mb_at_every_0.5_eV_from_528_eV": {"r²SCAN, whole hole": "0.00 0.00 0.00 0.00 0.01 0.03 0.09 0.19 0.37 0.59 0.76 0.84 0.88 0.89 0.81 0.72 0.70 0.72 0.72 0.75 0.76 0.71 0.66 0.62 0.58 0.55 0.53 0.49 0.44 0.38 0.35 0.32 0.29 0.28 0.28 0.29 0.31 0.33 0.34 0.35 0.36", "r²SCAN, half a hole": "0.00 0.00 0.00 0.01 0.02 0.06 0.12 0.23 0.40 0.59 0.74 0.82 0.88 0.91 0.86 0.81 0.82 0.83 0.85 0.90 0.92 0.90 0.86 0.80 0.75 0.71 0.68 0.63 0.56 0.50 0.44 0.39 0.36 0.34 0.34 0.35 0.36 0.37 0.38 0.39 0.40", "LAK, whole hole": "0.00 0.00 0.00 0.00 0.01 0.04 0.10 0.21 0.38 0.59 0.75 0.82 0.87 0.87 0.79 0.70 0.69 0.70 0.69 0.71 0.72 0.67 0.63 0.59 0.55 0.52 0.51 0.48 0.43 0.37 0.34 0.32 0.29 0.28 0.28 0.29 0.31 0.32 0.33 0.34 0.35"}, "peaks_in_eV_(and_Mb)": {"r²SCAN, whole hole": "534.3 (0.89), 537.9 (0.76)", "r²SCAN, half a hole": "534.4 (0.91), 537.9 (0.92)", "LAK, whole hole": "534.3 (0.88), 537.8 (0.73)"}, "edge_eV": {"r²SCAN, whole hole": 531.69, "r²SCAN, half a hole": 531.57, "LAK, whole hole": 531.63}, "mean_energy_eV": {"r²SCAN, whole hole": 538.36, "r²SCAN, half a hole": 538.56, "LAK, whole hole": 538.33}}, "run_times": ["r²SCAN ground state, with core levels and field gradients, in VASP (171 atoms): 657 s on 16 vCPUs (AMD EPYC).", "r²SCAN single point with a core hole, and its absorption at that density, in VASP, 8 runs (171 atoms): 1,471 to 3,348 s each on 16 vCPUs (AMD EPYC, Intel Xeon).", "r²SCAN single point with half a core hole, and its absorption at that density, in VASP, 8 runs (171 atoms): 1,486 to 2,967 s each on 16 vCPUs (AMD EPYC, Intel Xeon).", "LAK single point with a core hole, and its absorption at that density, in VASP, 8 runs (171 atoms): 1,580 to 3,855 s each on 16 vCPUs (AMD EPYC, Intel Xeon).", "LAK ground state, with core levels and field gradients, in VASP (171 atoms): 1,118 s on 16 vCPUs (AMD EPYC)."]}